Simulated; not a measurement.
{"subject": "a clean grain boundary", "material": "Rh (fcc)", "boundary": "Σ15 (5-12)[11-2] symmetric tilt boundary", "method": "Plane-wave PAW DFT in our DFT code, at 0 K, without vibrations or spin–orbit coupling. The cell is a periodic bicrystal of 68 atoms, with two equivalent boundaries about 12 Å apart. r²SCAN relaxed its atoms (to 0.01 eV/Å, from a shaken start in place of the program's test for saddles) and its third vector, with the other two held at r²SCAN's bulk lattice. The boundary's energy is the bicrystal's excess over the perfect crystal, on the same k-points in the plane. The work of separation is the energy to part one boundary into two faces in the same repeat, so it has no plastic work and no larger reconstruction. The faces are as the cut leaves them, and may keep part of the boundary. r²SCAN relaxed the faces on a coarser mesh, and their energy is on the bicrystal's. The values in PBEsol and RPBE are single points on r²SCAN's structures, scaled evenly to each method's own bulk volume. The bicrystal's mesh has 96 k-points, a Gaussian smearing of 0.15 eV is extrapolated to none, and the smooth cutoff's middle is 450 eV in r²SCAN, 450 eV in PBEsol and 450 eV in RPBE. The search for lower electronic states was on for these energies.", "search": "Potentials only proposed the structures. 2,202 trials, many with annealing, varied the grains' slide and the boundary's number of atoms, in repeats of up to 2 coincidence cells. Most ran on the learned potential NEP89, and the learned potential PET-MAD ranked the best. The first two searches, which were independent, ended on the same energy. r²SCAN relaxed 4 candidates, and this is the lowest that ended soundly, or the simplest within 0.003 J/m² plus 0.7% of it. The cut is the weakest that the potential found among 55 flat and wavy ones, with the two weakest compared in r²SCAN.", "lab_check": "This sort missed its lab check, of clean boundaries in metals. The median of three of our higher-energy boundaries stood for a polycrystal. The energies were measured hot, and ours are at 0 K. Works of separation are unchecked.", "our_tests": "These are of samples from all our crystals. Of 62 boundaries searched again, about three times as long and from other seeds, 4 fell by 3 to 5% in energy and no other by over 1%. In 30, grains 1.7 times as thick changed the energy by 1.3% on average (at most 6.5%), and the excess volume by 0.03 Å (10% of its mean). Relaxing 13 again, with no symmetry and the program's own tolerances and test for saddles, left 12 within 0.5%, while one grain of the other transformed. On six, VASP's r²SCAN was within 3% of our DFT code's in the work of separation, and in the energy within 4%, or 0.003 J/m² for a twin of 0.02.", "geometry": {"relation": "The upper grain is the lower one turned by 180° about the boundary's normal.", "disorientation_deg": 48.2, "lower_grain's_directions": {"x": "[11-2]", "y": "[021]"}, "r²SCAN_lattice_constants_A": [3.801, 3.801, 3.801], "in_series": ["symmetric tilt about [11-2], at 78.5° (the tilt angle, which is 0° on (1-10))"]}, "boundary_energy_J_m2": {"r²SCAN": 1.538, "PBEsol": 1.694, "RPBE": 1.381}, "work_of_separation_J_m2": {"r²SCAN": 3.99, "PBEsol": 4.31, "RPBE": 3.12}, "agreement": "The methods agree on the sign of the boundary's energy, and span 20% of r²SCAN's value. The methods agree on the sign of the work of separation, and span 30% of r²SCAN's value.", "r²SCAN_form": {"about": "A bond joins atoms within 3.24 Å. An atom is disturbed if its nearest shells, of twelve or more atoms, lie, as a root mean square, over a tenth of the shortest bond from their places in either grain. A hole's radius is the distance from its middle to the nearest nucleus. Counts are for one boundary.", "excess_volume_A3_per_A2": 0.33, "repeat_in_coincidence_cells": 1, "repeat's_area_A2": 39.6, "the_boundary's_plane_is": "a mirror", "disturbed_atoms_per_nm2": 27.8, "net_bonds_missing_per_nm2": 12.6, "bonds_cut_in_separation_per_nm2": 48.0, "shortest_distances_A": {"bicrystal": {"Rh–Rh": 2.33}, "bulk": {"Rh–Rh": 2.69}}, "roomiest_hole's_radius_A": {"bicrystal": 2.28, "bulk": 1.9}}, "r²SCAN_sites": {"about": "The 11 most disturbed of the boundary's unlike sites, and then the bulk's.", "columns": ["element", "height_over_the_boundary_A", "in_each_repeat", "bonds", "shortest_bond_A", "mean_bond_A", "voronoi_volume_A3", "bader_charge_e"], "rows": [["Rh", 0.0, 1, 13, 2.76, 2.9, 17.0, 0.01], ["Rh", 0.0, 1, 11, 2.58, 2.66, 14.1, -0.03], ["Rh", 0.0, 1, 12, 2.67, 2.76, 15.1, 0.0], ["Rh", 1.17, 2, 10, 2.33, 2.62, 13.8, 0.0], ["Rh", 1.35, 2, 11, 2.63, 2.75, 15.5, 0.01], ["Rh", 1.27, 2, 11, 2.55, 2.67, 14.1, 0.0], ["Rh", 1.91, 2, 11, 2.57, 2.69, 14.6, 0.0], ["Rh", 2.96, 2, 12, 2.5, 2.71, 13.8, -0.01], ["Rh", 2.43, 2, 12, 2.6, 2.73, 14.4, 0.0], ["Rh", 2.3, 2, 12, 2.59, 2.69, 13.6, 0.0], ["Rh", 3.37, 2, 12, 2.54, 2.68, 13.6, -0.01], ["Rh", "bulk", null, 12, 2.69, 2.69, 13.7, 0.0]]}, "r²SCAN_other_forms": [{"repeat_in_coincidence_cells": 1, "boundary_energy_J_m2": 1.562, "excess_volume_A3_per_A2": 0.34}, {"repeat_in_coincidence_cells": 1, "boundary_energy_J_m2": 1.601, "excess_volume_A3_per_A2": 0.3}], "r²SCAN_structure": {"about": "The relaxed bicrystal, in Cartesian Å. One boundary lies at z = 12.13, and the other at about 0.", "cell": [[4.655, 0.0, 0.0], [0.0, 8.498, 0.0], [0.0, 0.0, 24.251]], "atoms": ["Rh 1.56 7.60 0.00", "Rh 0.91 1.78 0.00", "Rh 2.35 5.05 0.00", "Rh 0.05 4.21 1.17", "Rh 3.90 6.79 1.27", "Rh 3.16 0.89 1.35", "Rh 2.34 3.33 1.91", "Rh 1.55 5.99 2.30", "Rh 0.81 0.07 2.43", "Rh 4.64 2.48 2.96", "Rh 3.84 5.12 3.37", "Rh 3.11 7.69 3.60", "Rh 2.33 1.66 3.97", "Rh 1.54 4.23 4.35", "Rh 0.77 6.84 4.67", "Rh 0.01 0.84 5.00", "Rh 3.88 3.38 5.39", "Rh 3.10 5.98 5.73", "Rh 2.33 0.00 6.06", "Rh 1.56 2.52 6.39", "Rh 0.78 5.12 6.74", "Rh 4.65 7.66 7.12", "Rh 3.88 1.66 7.45", "Rh 3.11 4.27 7.77", "Rh 2.32 6.84 8.16", "Rh 1.54 0.81 8.53", "Rh 0.81 3.38 8.76", "Rh 0.01 6.02 9.16", "Rh 3.84 8.43 9.69", "Rh 3.10 2.51 9.83", "Rh 2.32 5.17 10.21", "Rh 1.50 7.61 10.78", "Rh 0.75 1.71 10.85", "Rh 4.61 4.29 10.96", "Rh 3.09 0.90 12.13", "Rh 3.75 6.72 12.13", "Rh 2.30 3.45 12.13", "Rh 4.61 4.29 13.29", "Rh 0.75 1.71 13.40", "Rh 1.50 7.61 13.47", "Rh 2.32 5.17 14.04", "Rh 3.10 2.51 14.42", "Rh 3.84 8.43 14.56", "Rh 0.01 6.02 15.09", "Rh 0.81 3.38 15.49", "Rh 1.54 0.81 15.72", "Rh 2.32 6.84 16.09", "Rh 3.11 4.27 16.48", "Rh 3.88 1.66 16.80", "Rh 4.65 7.66 17.13", "Rh 0.78 5.12 17.51", "Rh 1.56 2.52 17.86", "Rh 2.33 0.00 18.19", "Rh 3.10 5.98 18.52", "Rh 3.88 3.38 18.86", "Rh 0.01 0.84 19.25", "Rh 0.77 6.84 19.58", "Rh 1.54 4.23 19.90", "Rh 2.33 1.66 20.28", "Rh 3.11 7.69 20.65", "Rh 3.84 5.12 20.88", "Rh 4.64 2.48 21.29", "Rh 0.81 0.07 21.82", "Rh 1.55 5.99 21.95", "Rh 2.34 3.33 22.34", "Rh 3.16 0.89 22.91", "Rh 3.90 6.79 22.98", "Rh 0.05 4.21 23.09"]}, "notes_on_the_results": {"doubts": ["In r²SCAN the cleaved cell is spin-polarised."]}, "run_times": ["search for the boundary's low forms, on the learned potential NEP89 (in LAMMPS) and the learned potential PET-MAD, 2 runs: 320 to 818 s each on 16 vCPUs (AMD EPYC, Intel Xeon).", "r²SCAN relaxation of the bulk, in our DFT code (1 atoms): 15 s on 16 vCPUs (AMD EPYC).", "r²SCAN relaxation of one form of the boundary, with single points of it and of the perfect crystal, in our DFT code, 3 runs (68 to 72 atoms): 265 to 470 s each on 16 vCPUs (AMD EPYC).", "r²SCAN relaxation of one form of the boundary, with single points of it and of the perfect crystal, in our DFT code (138 atoms): 491 s on 32 vCPUs (AMD EPYC).", "r²SCAN single points of the bicrystal and the perfect crystal, in our DFT code, 3 runs (68 to 72 atoms): 868 to 1,157 s each on 16 vCPUs (AMD EPYC).", "search for the weakest cut, on the learned potential PET-MAD (68 atoms): 138 s on 16 vCPUs (AMD EPYC).", "r²SCAN relaxation and single point of the cleaved cell, in our DFT code, 2 runs (68 atoms): 3,649 to 3,906 s each on 16 vCPUs (AMD EPYC).", "PBEsol relaxation of the bulk, in our DFT code (1 atoms): 12 s on 16 vCPUs (AMD EPYC).", "PBEsol single points of the bicrystal and the perfect crystal, in our DFT code (68 atoms): 472 s on 16 vCPUs (AMD EPYC).", "PBEsol single point of the cleaved cell, in our DFT code (68 atoms): 512 s on 16 vCPUs (AMD EPYC).", "RPBE relaxation of the bulk, in our DFT code (1 atoms): 13 s on 16 vCPUs (AMD EPYC).", "RPBE single points of the bicrystal and the perfect crystal, in our DFT code (68 atoms): 489 s on 16 vCPUs (AMD EPYC).", "RPBE single point of the cleaved cell, in our DFT code (68 atoms): 431 s on 16 vCPUs (AMD EPYC)."]}